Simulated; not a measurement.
{"film": "amorphous InGaZnO₄ of low density (5.24 g/cm³)", "defect": "one added H", "method": "Plane-wave PAW DFT in VASP 6.6.1, with the potentials In_d, Ga_d_GW, Zn, O and H, at 450 eV, in a periodic amorphous cell of about 72 metal atoms, made self-consistent at the one k-point (¼, ¼, ¼). Each run begins with a rough one in PBEsol, which in a charged cell gives a BRMIX warning, as it starts from neutral atoms. Every run is a single point at a structure that r²SCAN relaxed in our DFT code, in a cell that a learned potential had quenched. A defect's structure is a minimum from a search about one site. It needn't be the lowest there, nor its charge the stable one. The cell has one defect for about 100 O, and a uniform background cancels any charge. Its O are matched to the perfect film's by the least movement, which also names any vacant site, and a distance from the defect is from the nearest of that site and its H. r²SCAN and LAK are meta-GGAs, and HSE06 is a screened hybrid. A quadrupole coupling, as NMR sees it, is C_Q = eQV_zz/h, where V_zz is the largest principal value in size of the electric field gradient at the nucleus, with the atoms at rest and no spin. η is that tensor's asymmetry, from 0 to 1, and near 1 the sign of C_Q means little. Q is 2.85783 for ²H, −25.58 for ¹⁷O, 772 for ¹¹⁵In, 107 for ⁷¹Ga and 122 for ⁶⁷Zn, in mb (Pyykkö, Mol. Phys. 116, 1328, 2018), the last good to 8%. The cores are frozen, so their polarisation is left out. The atoms described are any H, any hydroxyl's O, the nearest metal to any H on metal and, where electrons are trapped, the nearby metal or pair of metals whose spheres gain most s electrons in r²SCAN. Beside an H, those must also match the metals that hold the electrons in our DFT code. If that leaves no O or no metal, the most changed one is added, which is that within 4 Å whose 1s level the defect moves most, up or down. In, Ga and Zn count as bonded to O within 2.65, 2.35 and 2.5 Å, and to H within 2.45, 2.2 and 2.25, and H to O within 1.3.", "film's_making": "The film is modelled by 8 cubic, periodic and stoichiometric cells of 168 atoms, with no surface and no hydrogen of their own. A learned potential cooled each from a melt, at 10 K/ps from 1,900 to 700 K, in a swollen box that it then released, which left it less dense, with wider voids. r²SCAN relaxed the cells to zero pressure, though a cube keeps a shear stress of about 1 GPa, and aged them: it put a vacancy (neutral, and +2) or a proton at each O, or a hydride beside each metal atom, relaxed, undid that and relaxed again, and kept any form that was over 0.04 eV lower with no O–O or metal–metal bond. A wider search can still find lower ones. A sputtered or ALD film isn't made so, and its structure may differ.", "known_errors": "Against PySCF's r²SCAN with all electrons in 11 small molecules, the gradients at In, Ga and Zn were on average 10 to 12% too small with the usual potentials, and 2 to 4% with semicore ones, which free the next s and p shells. With either they were about 4% too small at O, and 3% too large at H. In four cells of amorphous InGaZnO₄, semicore potentials raised In's by 10%, Ga's by 9% and Zn's by 4%. No value here is corrected for that. In five defects' cells with the usual potentials, a cutoff of 600 eV or four k-points moved an element's in r²SCAN by under 1% on average. No larger cell was tried, and no second code has repeated a film.", "lab_check": "Against seven measured couplings of Zn, Ga and O in crystalline oxides and hydroxides, r²SCAN's median miss was 20%, which misses our bar of 15%, LAK's 20% and HSE06's 18%. r²SCAN's were 20 to 26% too small at three Ga, 43% at the one Zn, and up to 17% too large at three O. With semicore potentials, which we tried afterwards, its median miss was 18%. We found none at In or H, or in a film.", "series": "Quadrupole couplings: added H atoms in amorphous InGaZnO₄ of low density (5.24 g/cm³)", "cell": {"name": "cell 5, site 92", "atoms_with_no_defect": "In24 Ga24 Zn24 O96", "side_Å": 13.19, "film's_density_g/cm³": 5.24}, "charge": "−1", "hydrogen_is": "H on metal", "atoms_within_4_Å_of_the_defect_or_described_below,_by_their_numbers_in_this_cell,_xyz_in_Å": "H 168: 0.00 0.00 0.00; In 14: 0.34 -1.44 -1.03; O 162: -1.59 1.20 1.68; Zn 69: -1.11 1.39 -1.97; O 124: -0.23 -0.17 -2.65; Zn 64: -2.58 -0.33 0.60; O 113: 0.70 -2.53 0.99; O 156: -1.94 -2.08 -0.31; Ga 44: -0.69 2.70 0.96; O 116: 1.22 -0.05 2.74; O 78: -0.51 2.87 -0.83; O 110: -2.84 0.84 -1.08; Ga 34: -1.06 -2.84 1.23; O 89: 2.31 -1.76 -1.52; In 3: -0.80 -0.24 3.22; O 92: -2.01 -1.62 2.28; O 100: 0.84 3.05 1.89; In 2: 2.27 -1.86 2.25; Ga 37: 3.72 -0.80 -0.89; O 126: -0.48 -3.08 -2.38; O 104: 3.70 -0.92 1.00; O 145: 3.63 0.97 -1.34", "about_this_form": ["This form came from a search for H on metal, which usually isn't the lowest at this charge: in r²SCAN a hydroxyl beside a metal–metal bond is often lower."], "nuclei": [{"nucleus": "²H of atom 168", "is": "an H on metal", "neighbours_(and_how_many_O_each_metal_has)": "In at 1.80 Å (5 O); nearest O at 2.61 and 2.66 Å", "C_Q_MHz": {"r²SCAN": 0.047, "LAK": 0.049, "HSE06": 0.048}, "η": {"r²SCAN": 0.03, "LAK": 0.04, "HSE06": 0.03}}, {"nucleus": "¹⁷O of atom 124", "is": "the most changed O within 4 Å", "neighbours_(and_how_many_O_each_metal_has)": "Ga at 1.81 Å (4 O), Zn at 1.91 Å (4 O), In at 2.13 Å (5 O)", "from_the_defect_Å": 2.66, "in_the_perfect_film": "Ga at 1.86 Å (4 O), Zn at 1.94 Å (4 O), In at 2.09 Å (5 O)", "moved_from_there_Å": 0.25, "in_the_perfect_film_in_r²SCAN": {"C_Q_MHz": 5.89, "η": 0.26}, "C_Q_MHz": {"r²SCAN": 4.68, "LAK": 4.26, "HSE06": 4.91}, "η": {"r²SCAN": 0.72, "LAK": 0.77, "HSE06": 0.7}}, {"nucleus": "¹¹⁵In of atom 14", "is": "the nearest metal to an H on metal", "neighbours": "O at 2.06, 2.13, 2.28, 2.32 and 2.48 Å; H at 1.80 Å; nearest metal Ga at 3.01 Å", "from_the_defect_Å": 1.8, "in_the_perfect_film": "O at 2.02, 2.09, 2.11, 2.15 and 2.35 Å; nearest metal Ga at 2.99 Å", "moved_from_there_Å": 0.41, "in_the_perfect_film_in_r²SCAN": {"C_Q_MHz": 235, "η": 0.51}, "C_Q_MHz": {"r²SCAN": -238, "LAK": -238, "HSE06": -252}, "η": {"r²SCAN": 0.75, "LAK": 0.73, "HSE06": 0.74}}], "other_atoms_within_4_Å": {"columns": "the atom (and its neighbours), its distance from the defect in Å, C_Q in MHz in the perfect film in r²SCAN, the same here in r²SCAN, LAK and HSE06, and η here in r²SCAN", "rows": ["O 162 (In2GaZn) 2.61 -2.17 2.44 2.28 2.62 0.95", "Zn 69 (4 O) 2.65 -10.2 -16.5 -16.6 -17.1 0.08", "Zn 64 (5 O) 2.67 13.3 12.7 13.0 12.8 0.21", "O 113 (In2Ga) 2.81 5.76 5.55 5.22 5.73 0.88", "O 156 (InGa2Zn) 2.86 -2.64 3.88 3.60 3.99 0.65", "Ga 44 (4 O) 2.94 18.2 19.4 19.5 20.2 0.68", "O 116 (In3) 3.00 6.33 6.58 6.08 6.84 0.34", "O 78 (InGaZn) 3.03 5.57 5.57 5.13 5.79 0.73", "O 110 (Zn4) 3.15 1.18 1.27 1.31 1.24 0.24", "Ga 34 (4 O) 3.28 24.4 22.6 22.7 23.6 0.78", "O 89 (InGaZn) 3.28 5.31 5.07 4.70 5.30 0.40", "In 3 (5 O) 3.32 -195 -190 -189 -201 0.84", "O 92 (InGaZn2) 3.44 -2.34 -2.69 -2.49 -2.86 0.59", "O 100 (InGaZn) 3.68 5.49 5.53 5.05 5.75 0.55", "In 2 (5 O) 3.70 -148 176 173 186 0.26", "Ga 37 (4 O) 3.91 11.7 12.0 12.1 12.6 0.36", "O 126 (In2Ga) 3.92 4.87 5.23 4.91 5.45 0.26", "O 104 (InGa2) 3.95 5.38 5.41 4.97 5.69 0.12", "O 145 (In2Ga) 3.99 4.07 4.09 3.71 4.31 0.25"]}, "run_times": ["r²SCAN ground state, with core levels and field gradients, in VASP, 2 runs (168 to 169 atoms): 764 to 1,292 s each on 16 vCPUs (AMD EPYC, Intel Xeon).", "LAK ground state, with core levels and field gradients, in VASP (169 atoms): 966 s on 16 vCPUs (AMD EPYC).", "HSE06 ground state, with core levels and field gradients, in VASP (169 atoms): 4,332 s on 16 vCPUs (AMD EPYC)."]}